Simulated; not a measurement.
{"formula": "Pd2AgS", "space_group": "P2_1/c", "property": "plasma frequency and Fermi velocity", "method": {"name": "r²SCAN", "program": "The DFT code and BoltzTraP2 26.3.1", "known_error": "In our tests on 28 metals, its plasma frequencies missed the measured ones by 13% in the median and were mostly too high, most of all in the magnets Fe and FeSn, at 1.7 and 2.6 times the measured."}, "notes": ["BoltzTraP2 interpolated the bands from 588 irreducible k-points. The sums over the Fermi surface are at 300 K, without spin–orbit coupling. The plasma frequency is Drude's, unscreened. All electrons are taken to have one mean free path λ, which isn't calculated. Correlations that make electrons heavier are left out."], "structure": {"cell": {"a": 8.974, "b": 4.926, "c": 6.007, "beta": 98.01}, "sites": [["Pd", "4e", 0.1353, 0.247, 0.4234], ["Pd", "4e", 0.3217, 0.7509, 0.4636], ["Ag", "4e", 0.4123, 0.2309, 0.7313], ["S", "4e", 0.1297, 0.6101, 0.6746]], "relaxed_in": "r²SCAN", "starting_structure": "a calculated one from the Alexandria database"}, "values": {"plasma_frequency_eV": 3.11, "rms_fermi_velocity_1e5_m_per_s": 3.46, "resistivity_times_mean_free_path_1e-16_ohm_m2": 19.1, "lowest_plasma_frequency_eV": 2.79, "highest_plasma_frequency_eV": 3.4, "resistivity_times_mean_free_path_along_best_axis_1e-16_ohm_m2": 17.0, "resistivity_times_mean_free_path_along_worst_axis_1e-16_ohm_m2": 23.5}, "ground_state": {"method": "r²SCAN", "program": "dft", "energy_above_hull_meV_per_atom": 82, "magnetic_order": "none"}, "notes_on_the_results": {"notes": ["The plasma frequency is 3.40 eV along b, 3.11 at 9° from [101] and 2.79 at 13° from [10−1], with a root mean square of 3.11. On their own k-mesh, these sums have 0.51 states per eV and atom at the Fermi level.", "The resistivity times λ is 17.0 × 10⁻¹⁶ Ω m² along b, 17.9 at 24° from the normal to the ab plane and 23.5 at 8° from [10−1], with a harmonic mean of 19.1."]}, "run_times": {"this_property": ["r²SCAN single point with band energies, 5 runs (16 atoms, 168 k-points): from 25 s (bands at 86 k-points) to 71 s (bands at 320 k-points) on 16 vCPUs (Intel Xeon), summing to 3.9 min.", "BoltzTraP2, band interpolation and Boltzmann transport, 3 runs (16 atoms, 8 bands): from 3 s (86 irreducible k-points) to 5 s (588 irreducible k-points) on 4 vCPUs (AMD EPYC), summing to 11 s.", "Together these used 63 vCPU-minutes."]}}